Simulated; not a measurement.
{"title": "Diffusion of Sb through W, by vacancies", "series": ["Guests in W, on the host's site", "Sb in elemental metals, on the host's site"], "method": "Plane-wave PAW DFT in our DFT code, in a neutral periodic cell of the ideal crystal, of fixed size, at 0 K, with no zero-point energy or spin–orbit coupling. The learned potential PET-OMat-S 1.0 proposed starting structures, and gives none of the values. r²SCAN relaxed them with quicker settings: a 2×2×2 k-mesh, a smearing of 0.2 eV, coarser grids, larger cores for a host's late metals, and plane waves that fade out around 390 eV. r²SCAN's energies are single points at those structures, on a 5×5×5 mesh (interpolated from a coarser one) with that cutoff at 390 eV and a search for lower electronic and magnetic states, and are extrapolated from a smearing of 0.1 eV to none. PBEsol, RPBE and optB86b-vdW gave single points on the coarse mesh, with spin only where r²SCAN has moments and with those structures stretched to each one's own lattice, and take r²SCAN's correction for the mesh.", "search": "The potential found 3 forms and tried 18 paths between them. r²SCAN then made 4 relaxations, screened the saddles that could matter by single points, and made 3 climbing-image elastic bands, from bent starts. No saddle's vibrations were calculated. The search allows one vacancy, within 5.0 Å of the guest, and at most one host atom on a wrong site, so it leaves out clusters of vacancies. This is diffusion through the perfect lattice, while in a real film grain boundaries are often much faster.", "definitions": "The migration barrier is the highest saddle of the lowest path found on which the guest can travel without end, over the defect's lowest form. The pair has to travel as a whole, so the vacancy must also get round the guest, or leave it and come back. A binding energy is positive where the two attract. The activation energies are the highest saddle over the lone guest on its site, with and without the cost of making the vacancy, and hold at low temperature while few guests are paired. But where a vacancy costs less than the binding energy, most guests on these sites are paired in equilibrium, so the one with equilibrium vacancies counts from the pair, and equals the migration barrier. Clusters aren't allowed for. A guest that prefers another sort of site has to pay that difference too. A removed host atom joins the host. A relaxation volume is by how much the defect would swell a free crystal, and directions are on the conventional cell's three axes.", "known_errors": "Against measurements, the main method's activation energies were 7% off on average (0.23 eV, and at worst 32% too low, for Pt in Pt) for self-diffusion in 9 metals, and 6% off on average (0.22 eV, and at worst 17% too high, for Al in Zr) for 14 solutes in Ni, W, Ti and Zr. Differences between guests in one host were off by 0.28 eV, which is 74% of their mean size, and 10 of the 11 over 0.3 eV had the right sign. That misses our mark for the differences. The barrier wasn't checked apart from the other terms. In tests, a final mesh 1.6 times as dense moved 9 barriers by 0.01 eV on average (0.4% of their size, and 0.03 eV at most), and 21 vacancies' formation energies by 0.03 eV on average (1.4% of their size, and 0.13 eV at most). Cells of twice the size moved 14 barriers by 0.09 eV on average (3.0% of their size, and 0.39 eV at most), and 12 vacancies' formation energies by 0.07 eV on average (2.3% of their size, and 0.29 eV at most). VASP in our DFT code's place moved 7 barriers by 0.01 eV on average (0.3% of their size, and 0.02 eV at most), and 4 vacancies' formation energies by 0.01 eV on average (0.3% of their size, and 0.02 eV at most). The search can miss a lower path or form. Of 53 routes that a test searched again, twice as hard and with other potentials, 4 ended with a saddle or a resting form over 0.1 eV lower, and 2 with one that much higher, by up to 23% of the barrier. Binding energies are less sure in proportion. The denser mesh moved 7 of them by 0.03 eV on average (9% of their size, and 0.06 eV at most), and the larger cells moved 10 by 0.04 eV (10%, and 0.14 eV at most).", "host": {"name": "W", "structure": "body-centred cubic", "space_group": "Im-3m (229)", "r²SCAN lattice constants, Å": [3.169, 3.169, 3.169], "r²SCAN bulk modulus, GPa": 319, "supercell": "108 sites, at least 13.44 Å from their images"}, "values": {"migration barrier, eV": {"r²SCAN": 2.55, "PBEsol": 2.36, "RPBE": 2.29, "optB86b-vdW": 2.31}, "vacancy's formation energy, eV": {"r²SCAN": 3.61, "PBEsol": 3.41, "RPBE": 3.24, "optB86b-vdW": 3.27}, "activation energy with equilibrium vacancies, eV": {"r²SCAN": 5.09, "PBEsol": 4.84, "RPBE": 4.55, "optB86b-vdW": 4.66}, "binding energy of the lowest pair, eV": {"r²SCAN": 1.07, "PBEsol": 0.93, "RPBE": 0.98, "optB86b-vdW": 0.92}, "activation energy at a fixed concentration of vacancies, eV": {"r²SCAN": 1.48, "PBEsol": 1.42, "RPBE": 1.31, "optB86b-vdW": 1.39}, "r²SCAN binding energy of a pair 4.48 Å apart, partly with the quicker settings, eV": 0.13, "the path's highest hop that moves the guest": {"in which": "the guest moves 2.12 Å", "its top over the lowest pair, eV": {"r²SCAN": 0.55, "PBEsol": 0.42, "RPBE": 0.39, "optB86b-vdW": 0.39}}, "directions": "That barrier is for travel in all three dimensions.", "agreement": "r²SCAN, PBEsol, RPBE and optB86b-vdW put the migration barrier from 2.29 to 2.55 eV, a spread of 10% of r²SCAN's value."}, "rates": {"about": "Each is log₁₀ of a rate in s⁻¹, as ν exp(−E/kT) with that functional's energy. ν is 3 THz, the frequency in a sine-shaped well of the limiting hop's r²SCAN height, length and mass. That leaves out the entropy and the number of equivalent hops, which can add two or more decades, and an error of 0.1 eV is 0.75 decades at 400 °C.", "one pair's passages over the highest saddle": {"100 °C": {"r²SCAN": -21.9, "PBEsol": -19.3, "RPBE": -18.4, "optB86b-vdW": -18.7}, "400 °C": {"r²SCAN": -6.6, "PBEsol": -5.2, "RPBE": -4.6, "optB86b-vdW": -4.8}, "800 °C": {"r²SCAN": 0.5, "PBEsol": 1.4, "RPBE": 1.7, "optB86b-vdW": 1.6}}, "one guest atom's, with equilibrium vacancies": {"100 °C": {"r²SCAN": -56.3, "PBEsol": -52.9, "RPBE": -49.0, "optB86b-vdW": -50.5}, "400 °C": {"r²SCAN": -25.6, "PBEsol": -23.7, "RPBE": -21.6, "optB86b-vdW": -22.4}, "800 °C": {"r²SCAN": -11.4, "PBEsol": -10.2, "RPBE": -8.9, "optB86b-vdW": -9.4}}}, "the lowest form, in r²SCAN": {"form": "The guest is on a site of W, 0.31 Å from its centre. Empty site: W (2.4 Å from the guest).", "guest's nearest atoms' distances, Å": {"W": [2.73, 2.73, 2.74, 2.89, 2.89, 2.9, 3.0, 3.0, 3.0, 3.04, 3.35, 3.35, 3.35]}, "guest's Bader charge, e": -0.32, "guest's Bader volume, Å³": 20.0, "guest's moment, μB": 0.0, "relaxation volume, Å³": -2.1, "atoms around the guest (x y z from it, Å)": "W -1.45 1.81 -1.45; W -1.45 -1.45 1.81; W 1.81 -1.45 -1.45; W 1.78 1.78 -1.42; W 1.78 -1.42 1.78; W -1.42 1.79 1.79; W -2.99 0.18 0.18; W 0.18 -2.99 0.18; W 0.18 0.18 -2.99; W 1.75 1.76 1.76; W 0.18 3.34 0.18; W 0.18 0.18 3.34; W 3.34 0.18 0.18"}, "the highest saddle, in r²SCAN": {"on a hop in which": "an atom of W moves 2.67 Å", "that atom's nearest atoms' distances, Å": {"W": [2.63, 2.68, 2.69, 2.71, 2.71, 2.77, 3.2, 3.2], "Sb": [3.12]}, "guest's nearest atoms' distances, Å": {"W": [2.76, 2.76, 2.76, 2.85, 2.85, 2.85, 2.93, 3.05, 3.12, 3.12, 3.12, 3.25, 3.27, 3.27]}, "guest's Bader charge, e": -0.34, "guest's Bader volume, Å³": 19.1, "guest's moment, μB": 0.0, "relaxation volume, Å³": -1.1, "atoms around the guest (x y z from it, Å)": "W -1.52 1.73 -1.53; W -1.53 -1.53 1.72; W 1.72 -1.52 -1.53; W 1.71 1.70 -1.51; W -1.50 1.70 1.71; W 1.71 -1.51 1.71; W 1.69 1.68 1.69; W 0.08 -3.05 0.08; W -3.11 0.12 0.15; W 0.15 0.13 -3.11; W -2.11 -0.92 -2.11; W 0.10 3.25 0.09; W 0.10 0.10 3.27; W 3.27 0.10 0.10"}, "path": {"about": "Energies here are r²SCAN's with the quicker settings, over form A, which is the lowest with the final ones. These hops can be repeated without end, and each round advances the guest by 0.91 Å along [1 -1 -1] on average.", "forms": {"A": {"energy, eV": 0.0, "form": "The guest is on a site of W, 0.31 Å from its centre. Empty site: W (2.4 Å from the guest)."}, "B": {"energy, eV": 0.94, "form": "The guest is on a site of W, 0.02 Å from its centre. Empty site: W (4.5 Å from the guest)."}}, "hops": [{"from": "A", "to": "B", "in which": "an atom of W moves 2.67 Å", "top, eV": 2.51}, {"from": "B", "to": "A", "in which": "an atom of W moves 2.67 Å", "top, eV": 2.51}, {"from": "A", "to": "A", "in which": "the guest moves 2.12 Å", "top, eV": 0.55}]}, "run_times": ["r²SCAN relaxation of the perfect supercell, in our DFT code (108 atoms): 88 s on 16 vCPUs (AMD EPYC).", "r²SCAN single points at the full cutoff, on the fine mesh with a search for lower electronic states, and on the coarse mesh, in our DFT code, 2 runs (107 to 108 atoms): 677 to 700 s each on 16 vCPUs (AMD EPYC).", "single points in PBEsol, RPBE, optB86b-vdW, in our DFT code, 2 runs (107 to 108 atoms): 167 to 211 s each on 8 vCPUs (AMD EPYC).", "relaxations of a reference crystal or molecule in each functional, in our DFT code, 4 runs (1 to 6 atoms): 4 to 56 s each on 8 vCPUs (AMD EPYC).", "a search for forms and paths with the learned potential PET-OMat-S 1.0, which only proposes structures (107 atoms): 129 s on 8 vCPUs (Intel Xeon).", "a stretch of the search for the lowest path, which is many r²SCAN relaxations and elastic bands, in our DFT code (107 atoms): 73 s on one H100.", "r²SCAN single points at the full cutoff, on the fine mesh with a search for lower electronic states, and on the coarse mesh, in our DFT code, 5 runs (107 to 108 atoms): 36 to 41 s each on one H100.", "single points in PBEsol, RPBE, optB86b-vdW, in our DFT code, 2 runs (107 to 108 atoms): 10 to 29 s each on one H100.", "a search for single sites' forms with the learned potential PET-OMat-S 1.0, which only proposes structures, 2 runs (107 to 108 atoms): 48 to 94 s each on 4 vCPUs (AMD EPYC).", "r²SCAN relaxations of one site, in our DFT code, 2 runs (107 to 108 atoms): 191 to 246 s each on 8 vCPUs (AMD EPYC, AMD EPYC 9755)."]}